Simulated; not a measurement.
{"material": "TiZn₂ on 6H-SiC(0001)", "family": "contacts to silicon carbide", "design": {"semiconductor": "6H-SiC", "face": "(0001)", "contact": "TiZn2"}, "name": "TiZn₂ on 6H-SiC(0001)", "semiconductor": "6H-SiC", "semiconductor_face": "(0001)", "contact": "TiZn2", "contact_structure": "relaxed from COD 1527930", "contact_space_group": "P6_3/mmc", "spin": "none, so any magnetic order is left out", "terminating_element": null, "segregated_element": null, "method": "Periodic cells of alternating semiconductor and contact, each with two interfaces and its own orientation of the contact, which takes the strain. The learned potential PET-MAD chose each cell's endings and arrangement. Our DFT code then relaxed all but the semiconductor's middle in r²SCAN (PAW, 480 eV). A barrier joins r²SCAN's Fermi level to the bulk's HSE06 band edges through the electrostatic potential in that middle, with spin–orbit coupling in the valence edge. It is the named face's, and the interface energy is the mean of that face's and the opposite one's. The interface energy is against the bulk semiconductor and the strained contact, whose strain energy is the learned potential's, at the chemical potentials given, which are in the middle of any range that is left free, and against the pure element for any added atoms. That with no reservoir has each cell at the potentials that favour it least, of those that the two crystals allow. A relaxation has settled once its forces are under 0.12 eV/Å and the next step promises under 0.03 eV, or once they are under 0.35 eV/Å and two steps have gained under 0.03 eV.", "check_against_measurements": {"summary": "This method failed its comparison with measurements on such contacts. Against 8 published barriers of cleanly laid or reacted contacts on bare 6H-SiC, it was 0.39 eV off (root mean square), and 0.18 eV too high on average. Seven more, on oxygen-covered 3C-SiC, were 0.71 eV too low. Over all 15, the difference between two contacts was 0.51 eV off, which is worse than the 0.41 eV of predicting none, and had the right sign in only 12 of 23 pairs that differ by 0.2 eV or more. Most compounds, and interface energies, are unchecked. The calculated gaps are 0.11 to 0.14 eV under the measured ones in Hara's thesis (Kyoto University). So these values are this method's, and aren't known to be a real contact's.", "properties": {}}, "notes": ["on this polar face the barrier is rough, as the potential's slope in the semiconductor's middle is followed in a straight line to the face", "every interface is clean and at 0 K; the search lets the outer 3 to 4 Å of each crystal mix, which for a reactive metal can take up most or all of the contact, as that may be only 11 Å thick", "the search is short and can miss the lowest arrangement, and the barriers have no image lowering or band bending", "the k-mesh is shifted to leave out the zone's centre, so states at a band's very edge aren't sampled; a negative barrier means that the Fermi level lies in the band, and its size is rough", "VASP supplied the band edges' small steps from the k-mesh to the true extrema, and the spin–orbit shift", "the search could add or remove outer atoms, so the element that meets the contact needn't be the one that usually ends this face"], "caution": "Some of these results are doubtful; see the notes after them.", "electron_barrier_eV": 0.65, "hole_barrier_eV": 2.26, "hse06_band_gap_eV": 2.91, "interface_energy_J_per_m2": 1.05, "interface_energy_with_no_reservoir_J_per_m2": 1.66, "values_are": "means over the cells", "cells_without_a_result": 0, "barrier_standard_error_eV": 0.27, "barrier_standard_error_is": "from the 0.27 eV by which such a contact's cells usually scatter", "chemical_potentials_against_the_elements_eV": {"Si": -0.36, "C": -0.36, "Ti": -0.33, "Zn": -0.17}, "cells": [{"contact_face": "(0001)", "contact_strains_percent": [6.4, 6.4], "area_angstrom2": 24.6, "formula": "C24Si26Ti12Zn17", "electron_barrier_eV": 0.65, "hole_barrier_eV": 2.26, "interface_energy_J_per_m2": 1.05, "rough_electron_barrier_at_the_opposite_face_eV": 1.14, "k_mesh": [6, 6, 1], "largest_force_eV_per_angstrom": 0.078, "relaxation_settled": true, "thickest_mixed_layer_angstrom": 1.8, "contact_atoms": 29, "contact_atoms_over_3.6_angstrom_from_the_semiconductors": 21, "structure_from_the_learned_potential": {"lattice_angstrom": [[0.0, 5.329, 0.0], [-4.615, -2.664, 0.0], [2.074, 1.737, 40.494]], "species": ["Zn", "Zn", "Zn", "Ti", "Zn", "Ti", "Si", "Si", "Ti", "Ti", "C", "C", "C", "Si", "Si", "Si", "C", "C", "C", "Si", "Si", "Si", "C", "C", "C", "Si", "Si", "Si", "C", "C", "C", "Si", "Si", "Si", "C", "C", "C", "Si", "Si", "Si", "C", "C", "C", "Si", "Si", "Si", "C", "C", "C", "Si", "Si", "Si", "C", "C", "C", "Si", "Si", "Si", "Ti", "Zn", "Ti", "Zn", "Zn", "Zn", "Ti", "Zn", "Ti", "Zn", "Zn", "Zn", "Ti", "Zn", "Ti", "Zn", "Zn", "Zn", "Ti", "Zn", "Ti"], "cartesian_positions_angstrom": [[-1.344, -0.491, -14.494], [-1.339, 2.341, -14.486], [-3.555, -1.738, -14.38], [-3.581, 0.932, -13.13], [-0.842, 0.92, -12.505], [-1.857, 3.566, -11.814], [-4.076, -0.329, -10.968], [-4.12, 2.183, -10.953], [-1.574, 0.903, -9.755], [-3.09, -1.744, -9.109], [-1.596, -0.852, -7.899], [-3.028, 1.81, -7.887], [-0.004, 1.708, -7.874], [-1.476, 2.653, -7.236], [-0.046, 5.27, -7.23], [-3.106, 0.072, -7.225], [-3.086, 0.006, -5.336], [-0.002, -0.013, -5.337], [-1.529, 2.671, -5.341], [0.0, 1.772, -4.715], [-1.541, 4.441, -4.713], [-3.075, 1.78, -4.714], [0.0, 1.776, -2.831], [-1.538, 4.441, -2.831], [-3.077, 1.776, -2.831], [-1.538, 0.888, -2.204], [-3.077, -1.776, -2.204], [0.0, 3.553, -2.204], [-1.538, 0.888, -0.317], [-3.077, -1.776, -0.317], [0.0, 3.553, -0.317], [-3.077, 0.0, 0.314], [0.0, 0.0, 0.314], [-1.538, 2.664, 0.314], [-3.077, 0.0, 2.206], [0.0, 0.0, 2.206], [-1.538, 2.664, 2.206], [-1.538, 0.888, 2.831], [-3.077, -1.776, 2.831], [0.0, 3.553, 2.831], [-1.539, 0.888, 4.724], [-3.077, -1.774, 4.724], [0.002, 3.554, 4.724], [-0.003, 1.777, 5.345], [-1.536, 4.439, 5.346], [-3.075, 1.781, 5.346], [-3.075, 1.783, 7.243], [-1.534, 4.437, 7.244], [-0.006, 1.776, 7.244], [-3.076, 0.001, 7.844], [-4.615, 2.665, 7.864], [-1.538, 2.665, 7.882], [-3.079, 0.001, 9.722], [-4.617, 2.666, 9.779], [-1.541, 2.665, 9.799], [-4.588, -0.895, 10.392], [-3.1, 1.757, 10.392], [-1.547, -0.859, 10.392], [-1.534, 2.667, 12.223], [-3.071, 0.005, 12.45], [-4.613, 2.667, 12.501], [-0.056, 2.689, 14.45], [-2.254, 1.369, 14.452], [-2.3, 3.932, 14.452], [-4.616, 2.66, 15.706], [-3.075, 0.0, 16.346], [-1.537, 2.663, 16.871], [-3.886, 1.405, 18.247], [-3.886, -1.407, 18.247], [-1.452, -0.001, 18.249], [-1.541, 2.66, 19.685], [-3.078, -0.004, 20.192], [-4.613, 2.658, 20.704], [-2.269, 1.393, 22.132], [-0.072, 2.661, 22.142], [-2.273, 3.925, 22.135], [-4.623, 2.653, 23.555], [-3.049, -0.0, 24.088], [-1.541, 2.657, 24.573]]}, "structure_relaxed_in_r2scan": {"lattice_angstrom": [[0.0, 5.329, 0.0], [-4.615, -2.664, 0.0], [2.073, 1.735, 40.538]], "species": ["Zn", "Zn", "Zn", "Ti", "Zn", "Ti", "Si", "Si", "Ti", "Ti", "C", "C", "C", "Si", "Si", "Si", "C", "C", "C", "Si", "Si", "Si", "C", "C", "C", "Si", "Si", "Si", "C", "C", "C", "Si", "Si", "Si", "C", "C", "C", "Si", "Si", "Si", "C", "C", "C", "Si", "Si", "Si", "C", "C", "C", "Si", "Si", "Si", "C", "C", "C", "Si", "Si", "Si", "Ti", "Zn", "Ti", "Zn", "Zn", "Zn", "Ti", "Zn", "Ti", "Zn", "Zn", "Zn", "Ti", "Zn", "Ti", "Zn", "Zn", "Zn", "Ti", "Zn", "Ti"], "cartesian_positions_angstrom": [[-1.351, -0.488, -14.507], [-1.345, 2.344, -14.49], [-3.561, -1.732, -14.444], [-3.581, 0.946, -13.151], [-0.846, 0.913, -12.498], [-1.883, 3.57, -11.821], [-4.089, -0.326, -10.984], [-4.146, 2.166, -10.949], [-1.51, 0.856, -9.707], [-3.093, -1.758, -9.136], [-1.586, -0.854, -7.896], [-3.03, 1.804, -7.875], [-0.004, 1.722, -7.862], [-1.487, 2.658, -7.241], [-0.037, 5.282, -7.237], [-3.102, 0.058, -7.232], [-3.083, 0.005, -5.338], [0.001, -0.011, -5.339], [-1.53, 2.673, -5.342], [0.001, 1.775, -4.722], [-1.539, 4.442, -4.719], [-3.074, 1.779, -4.72], [0.0, 1.776, -2.831], [-1.538, 4.441, -2.831], [-3.077, 1.776, -2.831], [-1.538, 0.888, -2.204], [-3.077, -1.776, -2.204], [0.0, 3.553, -2.204], [-1.538, 0.888, -0.317], [-3.077, -1.776, -0.317], [0.0, 3.553, -0.317], [-3.077, 0.0, 0.314], [0.0, 0.0, 0.314], [-1.538, 2.664, 0.314], [-3.077, 0.0, 2.206], [0.0, 0.0, 2.206], [-1.538, 2.664, 2.206], [-1.538, 0.888, 2.831], [-3.077, -1.776, 2.831], [0.0, 3.553, 2.831], [-1.54, 0.887, 4.721], [-3.077, -1.774, 4.721], [0.002, 3.552, 4.721], [-0.005, 1.776, 5.343], [-1.534, 4.437, 5.343], [-3.074, 1.782, 5.343], [-3.073, 1.785, 7.236], [-1.532, 4.434, 7.236], [-0.008, 1.774, 7.237], [-3.076, 0.0, 7.831], [-4.614, 2.664, 7.864], [-1.538, 2.665, 7.893], [-3.075, -0.0, 9.684], [-4.613, 2.665, 9.771], [-1.537, 2.665, 9.821], [-4.562, -0.894, 10.402], [-3.107, 1.734, 10.404], [-1.557, -0.84, 10.4], [-1.528, 2.673, 12.209], [-3.088, 0.003, 12.478], [-4.619, 2.653, 12.413], [-0.06, 2.696, 14.5], [-2.247, 1.365, 14.486], [-2.314, 3.923, 14.488], [-4.62, 2.654, 15.76], [-3.068, 0.0, 16.375], [-1.539, 2.663, 16.941], [-3.877, 1.396, 18.285], [-3.88, -1.398, 18.285], [-1.461, -0.0, 18.289], [-1.53, 2.672, 19.666], [-3.073, -0.0, 20.229], [-4.617, 2.661, 20.769], [-2.27, 1.398, 22.165], [-0.084, 2.657, 22.157], [-2.276, 3.926, 22.168], [-4.621, 2.653, 23.536], [-3.092, 0.002, 24.107], [-1.568, 2.667, 24.62]]}}], "notes_on_the_results": {"notes": ["in its cell the two crystals have mixed, so the interface isn't abrupt: the barrier there is that of the mixed layer found, and not of the contact's own crystal and face, and the interface energy includes the heat of that reaction, as far as this thin cell and short search let it go", "the search could add or remove atoms at the chemical potentials given, as if from a reservoir, and the interface energy includes what that gained; had the two crystals been their only source, with pure elements left over, the same cells would give 1.66 J/m², or less if those elements reacted in turn"]}, "run_times": ["structure search with the learned potential PET-MAD, 2 runs (79 to 189 atoms): 526 to 1,238 s each on 16 vCPUs (AMD EPYC).", "r²SCAN relaxation in our DFT code (79 atoms): 125 s on 16 vCPUs (Intel Xeon).", "r²SCAN single point in our DFT code (79 atoms): 401 s on 16 vCPUs (Intel Xeon)."]}